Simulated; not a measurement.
{"formula": "Fe2CoSi", "space_group": "F-43m", "property": "relaxed structure and ground state", "method": {"name": "PBEsol", "program": "VASP 6.6.1", "in_general": "The crystal is relaxed with density functional theory in VASP, a plane-wave PAW code, using PBEsol, a GGA functional, with spin. DFT starts from a learned potential's guess (PET-MAD or PET-OMat) where that lies near the starting structure, and from the starting structure too where the guess goes far. A few collinear magnetic orders are tried wherever a moment survives, and the relaxation keeps the starting symmetry unless such an order lowers it. All this is at 0 K, for perfectly ordered crystals, without zero-point energy, spin–orbit coupling, a Hubbard U or long-range dispersion forces. VASP gives the energies, forces and stresses, and our own optimiser moves the atoms and the cell, with the stress corrected for the finite cutoff."}, "structure": {"cell": {"a": 5.535}, "sites": [["Fe", "4a", 0, 0, 0], ["Fe", "4c", 0.25, 0.25, 0.25], ["Co", "4b", 0.5, 0.5, 0.5], ["Si", "4d", 0.75, 0.75, 0.75]], "relaxed_in": "PBEsol", "starting_structure": "a calculated one from the Materials Project", "before_relaxation": {"space_group": "F-43m", "cell": {"a": 5.559}, "sites": [["Fe", "4a", 0, 0, 0], ["Fe", "4c", 0.25, 0.25, 0.25], ["Co", "4b", 0.5, 0.5, 0.5], ["Si", "4d", 0.75, 0.75, 0.75]]}}, "values": {"volume_Å3_per_atom": 10.6, "density_g_per_cm3": 7.79, "formation_energy_eV_per_atom": -0.403, "band_gap_eV": 0.0, "magnetic_order": "ferromagnetic", "net_spin_moment_μB_per_formula_unit": 4.88, "largest_atomic_spin_moment_μB": 2.59}, "notes_on_the_results": {"notes": ["Relaxed Fe₂CoSi: space group F-43m, 4 atoms in the primitive cell, 10.60 Å³ per atom, 7.79 g/cm³", "Neighbours: Fe1 has 4 Fe at 2.40 Å, 4 Si at 2.40 Å and 6 Co at 2.77 Å. Fe2 has 4 Co at 2.40 Å, 4 Fe at 2.40 Å and 6 Si at 2.77 Å. Co has 10 Fe (4 at 2.40 and 6 at 2.77 Å) and 4 Si at 2.40 Å. Si has 10 Fe (4 at 2.40 and 6 at 2.77 Å) and 4 Co at 2.40 Å. The shortest Co–Co distance is 3.91 Å and Si–Si 3.91 Å.", "Formation energy: −0.403 eV per atom, from hcp Fe (space group P6_3/mmc, antiferromagnetic in PBEsol, unlike the real metal; PBEsol puts this form 36 meV per atom lower than bcc Fe), ferromagnetic hcp Co (space group P6_3/mmc) and Si (space group Fd-3m).", "Magnetism: ferromagnetic, with a net moment of 4.88 μB per formula unit (μ₀M = 1.341 T). The moments within atomic spheres, whose radii are about 0.4 of each atom's shortest bond and so grow with it, are Fe1 1.33, Fe2 2.59, Co 1.04, Si −0.03 μB.", "This is the lowest state found from 17 collinear starts. On the structure relaxed from parallel spins, rougher runs with fewer k-points give the states these energies in meV per Fe or Co atom, by the share of pairs that are opposed: parallel, 0; 1/4 of Fe1–Fe2 at 2.39 Å and 1/3 of Co–Fe1 at 2.77 Å (0.8 μB on Co), +101; 1/4 of Fe1–Fe2 at 2.39 Å and half of Co–Fe1 at 2.77 Å (0.6 μB on Co), +120. With each relaxed and with the full k-points, the best other state of short period lies 119 meV per Fe or Co atom higher. An order that turns over less often, as with two layers up and two down, or unevenly, as with one spin in four, lies closer to parallel spins, at +101 meV per Fe or Co atom in the rougher runs, but isn't counted as the best other state. The list leaves out further states, from +141 up.", "Band gap (PBEsol): none, so it is a metal. The density of states at the Fermi level, averaged over about 0.1 eV, is 0.39 per eV per atom. Its spin polarisation is 62%, in favour of the majority spin."]}, "run_times": {"this_calculation": ["The learned potential PET-OMat, first guess at the structure, which DFT may not use (4 atoms): 11 s on 4 vCPUs (AMD EPYC).", "VASP, PBEsol single point, 19 runs: from 17 s (4 atoms, 8×8×8 k-mesh, light settings) to 12 min (4 atoms, 8×8×8 k-mesh, spin-polarised, light settings) on 16 vCPUs, summing to 54 min.", "VASP, PBEsol single point (16 atoms, 128 k-points, spin-polarised, light settings): 2.9 min on 32 vCPUs (Intel Xeon).", "The learned potential PET-OMat, finite-difference Hessian to precondition DFT's relaxation, 4 runs: from 8 s (8 atoms) to 13 s (4 atoms) on 4 vCPUs, summing to 41 s.", "VASP, PBEsol relaxation, 4 runs (spin-polarised): from 74 s (4 atoms, 432 k-points, 3 steps) to 4.5 min (8 atoms, 256 k-points, 4 steps) on 16 vCPUs, summing to 10 min.", "VASP, PBEsol single point with band energies (4 atoms, 14×14×14 k-mesh, bands at 108 k-points, spin-polarised): 59 s on 16 vCPUs (AMD EPYC).", "Together these used 19 vCPU-hours."]}}